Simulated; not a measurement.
{"formula": "V3S", "space_group": "P4_2/nbc", "property": "dilute substitutional solute", "of": {"solute": "Cu"}, "method": {"name": "r²SCAN supercell, relaxed in a fixed cell and corrected for its strain", "program": "dft", "known_error": "In pure non-magnetic metals, plain r²SCAN missed 22 measured heats of solution by 0.13 eV on average and up to 0.5, 32 changes of volume by 0.6 Å³ and up to 3.8, with transition metals' the worst, and 18 bindings with a vacancy by 0.07 eV and up to 0.2, and all three heats at saturation were 0.3 to 0.7 eV too high; no compound was checked."}, "notes": ["One atom of Cu took the place of one of S or V in a supercell of 96 atoms that repeats every 9.3 Å, and the atoms were relaxed in the fixed cell. Each of four unlike sites was calculated.", "An element's sites are numbered in the order in which the structure lists them."], "structure": {"origin_choice": 2, "cell": {"a": 9.277, "c": 4.624}, "sites": [["V", "8h", 0.6026, 0.25, 0], ["V", "8j", 0.0471, 0.0471, 0.25], ["V", "8j", 0.6603, 0.6603, 0.25], ["S", "8i", 0.541, 0.25, 0.5]], "relaxed_in": "r²SCAN", "starting_structure": "a calculated one from the Materials Project"}, "values": {"replaces": "S", "heat_of_solution_from_its_element_eV": 0.22, "chemical_potential_of_the_replaced_atom_for_that_heat_from_its_element_eV": -2.64, "heat_of_solution_at_saturation_eV": 0.22, "change_of_volume_Å3_per_solute_atom": 3.4}, "ground_state": {"method": "r²SCAN", "program": "dft", "energy_above_hull_meV_per_atom": 32, "magnetic_order": "none"}, "notes_on_the_results": {"notes": ["Its heat of solution on S is 0.22 eV, counted from fcc Cu (space group Fm-3m). By these energies the host lies above a mixture of other phases, and so can't grow in equilibrium. The conditions that those would set stand in for its growth, with a chemical potential, counted from the element at 0 K, of −2.64 eV for S. The heat would be 1.09 eV on V2, 1.80 eV on V3 and 1.92 eV on V1. None of the compounds of Cu that were calculated would form first in that growth, so the heat at saturation is the same. The higher the heat at saturation, the less dissolves. The host lies 32 meV per atom above its competing phases of other formulas, and is taken as level with them for the chemical potentials, which is a convention: setting them by the host and some of those phases could move a heat by many times that much.", "With the Cu on S, relaxing moves the nearest atoms: 8 V by 0.06 Å outwards on average. The Cu ends 0.08 Å off the site, and as nearest neighbours has 8 V at 2.42 Å. By the cell's stress and the host's bulk modulus, each atom of Cu would swell the crystal by 3.4 Å³, or 28% of a mean atom's volume. The Cu has next to no moment.", "On V2 the Cu would change the volume by −0.5 Å³, and has 2 S at 2.36 Å and 9 V at 2.61 to 2.80 Å. On V3 it would change the volume by +0.2 Å³, and has 2 S at 2.41 Å and 12 V at 2.45 to 2.88 Å. On V1 it would change the volume by +1.7 Å³, and has 4 S at 2.36 to 2.49 Å and 5 V at 2.57 to 2.82 Å.", "No site between the atoms was calculated. Each cell was relaxed again after the Cu had been pushed 0.3 Å off its place, so that no symmetry could hold it. That lowered the cell's energy by 0.03 eV for the lone Cu on V1, and the results above are for that form. A lower form may still have been missed. Zero-point motion and the entropy of vibrations are left out."]}, "run_times": {"this_property": ["Choice of a supercell: 3 s on 16 vCPUs (AMD EPYC).", "r²SCAN single point (32 atoms, 450 k-points): 31 s on 16 vCPUs (AMD EPYC).", "r²SCAN single point, 12 runs: from 27 s (32 atoms, 450 k-points) to 8.5 min (96 atoms, 150 k-points) on 16 vCPUs (AMD EPYC), summing to 42 min.", "r²SCAN relaxation in a fixed cell, 13 runs (96 atoms, 18 k-points): from 78 s (4 steps) to 3.7 min (7 steps) on 16 vCPUs (AMD EPYC), summing to 27 min.", "Together these used 19 vCPU-hours.", "Its runs, timed or not, include those on the perfect crystal, but not any shared ones behind its elements' energies and its competing phases."]}}